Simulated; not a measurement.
{"film": "hydrogenated amorphous silicon carbonitride (SiCN:H) with 39% H", "guest": "Sb", "charge": "0", "method": "Plane-wave PAW DFT in our DFT code, at Γ, in fixed periodic cells with one added atom of the guest. Many starts were proposed by a learned potential, and r²SCAN found every structure here, with a cutoff of 330 eV, coarse grids and a held total spin. Energies are single points at those structures, with a free spin and the program's search for lower electronic states, in r²SCAN, r²SCAN+rVV10 and PBEsol at 570 eV, and in HSE06 and DD-PBE0 at 510 eV. (The cutoffs are smooth, and the program's warnings quote their upper ends, 10% higher.) Another method may prefer another site, spin or path than r²SCAN's. DD-PBE0 is PBE0 with 1/ε∞ of exact exchange, here 0.3. A full shell with a wide gap was tested for a magnetic state only in r²SCAN. There is no spin–orbit coupling, and no thermal or zero-point term. A cell's highest filled and lowest empty Kohn–Sham levels are given where they lie at the guest, shifted for its images, which can put them outside the gap.", "cells": "The film is modelled by 5 periodic cells, with no surface, which were chosen from 12 for a low energy and a wide gap. Each was built from chosen groups, with no dangling bond, by Wooten, Winer and Weaire's bond switching on our own rough springs, at a chosen 1.9 g/cm³, so its chemistry is assumed, and a deposited film has more defects. The learned potential PET-MAD-S 1.6 then relaxed each, with or without a brief anneal, and kept whichever of 50 or more local disturbances lowered it, and r²SCAN+rVV10 relaxed it to zero stress. This record uses 4 of them.", "check_against_measurements": "This film and charge haven't been checked. In the method's main check, which it missed, singly charged ions' barriers in SiO₂ and As₂Se₃ were about a quarter too low. Six looser comparisons were from 56% too low to 31% too high, and four disputed or doubtful measurements were missed by factors of 2 to 9.", "known_errors": "Cells' barriers scatter by a median 21% of their mean. A missed chain leaves a barrier too high, and a missed site too low. Searched twice as hard from another seed, 11 barriers under 2.8 eV moved by a mean of 7% (37% at worst). Higher ones are usually too high: 11 moved by a mean of 12% (39% at worst), mostly downwards. The RPA, at r²SCAN's structures, differed from 113 full shells' barriers by a mean of 4%, and VASP's r²SCAN from 14 barriers by 1%. In cells four times as large, 9 barriers at charge +1 moved by a mean of 1.4%, and 3 other saddles weren't found again. Real films have rarer and deeper traps, and other defects, than a few small cells do.", "film_alone": {"atoms_in_a_cell": {"Si": 36, "N": 22, "C": 28, "H": 54}, "density_g_per_cm3": 1.89, "r²SCAN_permittivity_at_Γ_as_a_median_of_three_cells": {"static": 4.92, "optical": 3.31}, "gap_at_Γ_eV": {"r²SCAN": 4.04, "r²SCAN+rVV10": 3.95, "PBEsol": 3.52, "HSE06": 4.76, "DD-PBE0": 5.89}}, "definitions": "A cell's barrier is the highest top on the lowest chain of hops found that takes the guest from its lowest site to a site at least 10 Å away, and counts from the lowest site. The search, in r²SCAN, pulled the guest from the low sites in many directions, ran elastic bands between some of them, converged the saddles that mattered, and relaxed to both sides of each. The other methods were run only at the first site and r²SCAN's one or two highest tops, so they can miss their own highest. It's that atom's own barrier, with no field and no other defect. The charge is the whole cell's, and the barrier has no correction for its images. The film's strain energy is that of its atoms as they stand, with the guest taken away, over the untouched film. Its lasting change compares the last site with the first, each emptied and relaxed. Two of the film's atoms count as bonded up to 0.33 Å over their covalent radii's sum, unless both are Si, Ge, B or P and they share two or more N, O or C neighbours. A bond is listed as broken or made only if their distance also changes by over 0.5 Å, and a metal's contacts with metals, Si or Ge aren't listed.", "this_charge's_mean_energy_over_the_stablest_at_mid-gap_eV": {"r²SCAN": 0.0, "HSE06": 0.0}, "mean_barrier_eV": {"r²SCAN": 2.65, "r²SCAN+rVV10": 2.62, "PBEsol": 2.5, "HSE06": 2.78, "DD-PBE0": 2.84}, "methods_spread_percent_of_r²SCAN's": 13, "methods_agree_on_the_cells'_order": true, "rates": {"about": "log₁₀ of the rate a second of such a move, from each method's mean barrier, with an assumed prefactor of 10¹³ a second, no field, and the film and the charge unchanged. An error of 0.2 eV is 1.5 powers of ten at 400 °C.", "100 °C": {"r²SCAN": -22.8, "r²SCAN+rVV10": -22.4, "PBEsol": -20.8, "HSE06": -24.5, "DD-PBE0": -25.4, "r²SCAN's_slowest_and_fastest_cells": [-27.3, -20.6]}, "400 °C": {"r²SCAN": -6.8, "r²SCAN+rVV10": -6.6, "PBEsol": -5.7, "HSE06": -7.8, "DD-PBE0": -8.3, "r²SCAN's_slowest_and_fastest_cells": [-9.4, -5.6]}}, "by_cell": {"cell 1": {"search": "11 paths that a learned potential proposed, 127 pulls (26 of them drawing together atoms of the film that had lost a bond) and 3 bands met 100 sites and 38 converged saddles, in 9,777 force calls, of which the last 3,918 gained little or nothing.", "barrier_eV": {"r²SCAN": 2.49, "r²SCAN+rVV10": 2.47, "PBEsol": 2.37, "HSE06": 2.62, "DD-PBE0": 2.67}, "r²SCAN": {"lowest_site": {"film's_bonds_changed": {"broken": {"Si–C": 1}}, "neighbours_Å": "C 2.19, Si 2.52", "guest's_Bader_charge_e": 0.29, "cell's_moment_μB": 1.0, "guest's_Hirshfeld_moment_μB": 0.71, "highest_filled_level": {"over_the_film's_valence_edge_eV": 0.35, "share_on_the_guest": 0.53}, "lowest_empty_level": {"over_the_film's_valence_edge_eV": 1.89, "share_on_the_guest": 0.55}, "film's_strain_energy_eV": 2.62, "atoms_within_3.6_Å_of_the_guest_xyz": "C -0.15 1.78 -1.25; Si -1.31 1.56 1.48; H -1.18 2.09 -1.09; H 1.59 -0.49 -2.12; H 1.60 0.60 2.52; H -2.68 -1.37 -0.93; H -2.08 -2.40 0.37; Si 0.01 1.17 -2.99; H -1.74 -0.42 2.69; H 3.16 -0.69 -0.11; N -2.13 0.50 2.55; C 1.59 0.19 -2.97; Si 0.86 3.23 -0.62; C 2.15 2.61 0.76; H -1.17 0.30 -3.30; N -0.17 2.54 2.42; Si 1.51 2.08 2.47"}, "highest_top": {"distance_from_the_lowest_site_Å": 7.5, "film's_bonds_changed_since_then": {"broken": {"Si–H": 1, "Si–C": 1}, "made": {"Si–C": 1}}, "neighbours_Å": "H 1.73, Si 2.58, Si 2.91", "guest's_Bader_charge_e": 0.23, "cell's_moment_μB": 1.0, "guest's_Hirshfeld_moment_μB": 0.28, "highest_filled_level": {"over_the_film's_valence_edge_eV": 0.47, "share_on_the_guest": 0.28}, "lowest_empty_level": {"over_the_film's_valence_edge_eV": 1.94, "share_on_the_guest": 0.24}, "film's_strain_energy_eV": 6.04, "atoms_within_3.6_Å_of_the_guest_xyz": "H 1.04 -0.35 -1.34; Si -2.39 -0.39 -0.88; H 0.56 1.29 -2.27; H -2.27 0.90 1.33; C -2.65 0.99 0.31; Si -0.86 2.61 -0.95; H 2.00 2.03 0.80; H 2.30 -2.17 0.40; N -0.04 2.08 -2.45; H 3.15 0.93 0.06; H -0.96 -3.35 -0.30; C 2.98 1.58 0.92; H -2.03 -1.91 2.20; H 2.95 0.95 1.81"}, "hops": [{"top_eV": 1.8, "neighbours_at_the_top_Å": "Si 3.09", "next_site_eV": 0.42, "neighbours_there_Å": "H 1.73, Si 2.58", "guest_moves_Å": 5.5, "film's_largest_move_Å": 2.2, "lesser_sites_passed": 5}, {"top_eV": 1.8, "neighbours_at_the_top_Å": "H 1.86", "next_site_eV": 0.25, "neighbours_there_Å": "H 1.72, Si 2.59", "guest_moves_Å": 4.3, "film's_largest_move_Å": 2.2, "lesser_sites_passed": 2}, {"top_eV": 1.69, "neighbours_at_the_top_Å": "H 1.80", "next_site_eV": 0.32, "neighbours_there_Å": "H 1.71, Si 2.57", "guest_moves_Å": 0.2, "film's_largest_move_Å": 3.5}, {"top_eV": 1.45, "neighbours_at_the_top_Å": "H 2.00", "next_site_eV": 0.19, "neighbours_there_Å": "H 1.71, Si 2.61", "guest_moves_Å": 2.6, "film's_largest_move_Å": 2.2}, {"top_eV": 2.43, "neighbours_at_the_top_Å": "H 2.25", "next_site_eV": 0.55, "neighbours_there_Å": "C 2.15, Si 2.61", "guest_moves_Å": 2.9, "film's_largest_move_Å": 2.4}, {"top_eV": 2.49, "neighbours_at_the_top_Å": "H 1.73, Si 2.58, Si 2.91", "next_site_eV": 0.93, "neighbours_there_Å": "none (the nearest is H at 2.87)", "guest_moves_Å": 5.5, "film's_largest_move_Å": 2.4, "lesser_sites_passed": 4}], "film's_bonds_changed_at_the_end": {"made": {"Si–C": 1}}, "lasting_change_in_the_film_eV": 0.0}}, "cell 2": {"search": "151 pulls and 11 bands met 71 sites and 12 converged saddles, in 7,334 force calls, of which the last 4,228 gained little or nothing.", "barrier_eV": {"r²SCAN": 2.49, "r²SCAN+rVV10": 2.48, "PBEsol": 2.38, "HSE06": 2.53, "DD-PBE0": 2.54}, "r²SCAN": {"lowest_site": {"film's_bonds_changed": {"broken": {"Si–C": 1}}, "neighbours_Å": "C 2.17, Si 2.62", "guest's_Bader_charge_e": 0.28, "cell's_moment_μB": 1.0, "guest's_Hirshfeld_moment_μB": 0.71, "highest_filled_level": {"over_the_film's_valence_edge_eV": 0.75, "share_on_the_guest": 0.56}, "lowest_empty_level": {"over_the_film's_valence_edge_eV": 2.26, "share_on_the_guest": 0.56}, "film's_strain_energy_eV": 2.71, "atoms_within_3.6_Å_of_the_guest_xyz": "C -0.76 -0.13 -2.02; Si 0.23 -2.60 -0.25; H -0.81 0.87 -2.46; H -2.51 -1.15 0.60; H 2.05 0.05 2.04; H 2.38 1.61 1.28; Si -2.51 -0.82 -1.81; Si 0.25 -1.40 -2.91; N 1.78 -2.81 0.50; C 2.84 0.70 1.69; N 0.41 -2.08 2.68; C -3.03 -1.69 -0.19"}, "highest_top": {"distance_from_the_lowest_site_Å": 9.7, "film's_bonds_changed_since_then": {"made": {"Si–C": 1}}, "neighbours_Å": "H 1.99, H 2.28", "guest's_Bader_charge_e": 0.1, "cell's_moment_μB": 1.0, "guest's_Hirshfeld_moment_μB": 0.73, "highest_filled_level": {"over_the_film's_valence_edge_eV": 1.19, "share_on_the_guest": 0.56}, "lowest_empty_level": {"over_the_film's_valence_edge_eV": 2.04, "share_on_the_guest": 0.51}, "film's_strain_energy_eV": 0.52, "atoms_within_3.6_Å_of_the_guest_xyz": "H 1.66 -0.48 -1.00; H -2.21 0.27 -0.50; H -0.91 1.25 2.08; C 2.44 -1.09 -0.44; H 0.42 -0.95 -2.62; H 2.77 -0.55 0.44; C -2.95 1.06 -0.32; H -1.96 -1.78 -1.77; H 0.97 2.82 1.38; H 2.09 2.40 -1.14; H -1.75 -2.93 -0.45; H 2.19 1.71 2.04; H 1.67 -1.10 2.82; H -1.28 3.22 -0.14; C -1.74 1.95 2.28; Si -2.34 2.57 0.62; H 3.20 -0.95 -1.22"}, "hops": [{"top_eV": 2.21, "neighbours_at_the_top_Å": "H 2.17", "next_site_eV": 1.01, "neighbours_there_Å": "none (the nearest is H at 2.86)", "guest_moves_Å": 2.6, "film's_largest_move_Å": 2.0, "lesser_sites_passed": 1}, {"top_eV": 1.72, "neighbours_at_the_top_Å": "none (the nearest is H at 2.36)", "next_site_eV": 0.24, "neighbours_there_Å": "H 1.72, Si 2.60", "guest_moves_Å": 5.6, "film's_largest_move_Å": 2.3, "lesser_sites_passed": 2}, {"top_eV": 1.7, "neighbours_at_the_top_Å": "none (the nearest is H at 2.34)", "next_site_eV": 1.27, "neighbours_there_Å": "none (the nearest is H at 2.59)", "guest_moves_Å": 2.7, "film's_largest_move_Å": 2.3, "lesser_sites_passed": 1}, {"top_eV": 2.49, "neighbours_at_the_top_Å": "H 1.99, H 2.28", "next_site_eV": 0.91, "neighbours_there_Å": "H 1.72, H 2.27, Si 2.56", "guest_moves_Å": 4.8, "film's_largest_move_Å": 1.7, "lesser_sites_passed": 1}, {"top_eV": 2.33, "neighbours_at_the_top_Å": "H 2.04, H 2.19, H 2.30", "next_site_eV": 0.53, "neighbours_there_Å": "H 1.72, Si 2.51", "guest_moves_Å": 3.4, "film's_largest_move_Å": 2.0}], "film's_bonds_changed_at_the_end": {"broken": {"Si–H": 1}, "made": {"Si–C": 1}}, "lasting_change_in_the_film_eV": 0.0}}, "cell 3": {"search": "4 paths that a learned potential proposed, 160 pulls (9 of them drawing together atoms of the film that had lost a bond) and 6 bands met 88 sites and 21 converged saddles, in 7,934 force calls, of which the last 3,710 gained little or nothing.", "barrier_eV": {"r²SCAN": 2.64, "r²SCAN+rVV10": 2.61, "PBEsol": 2.45, "HSE06": 2.79, "DD-PBE0": 2.88}, "r²SCAN": {"lowest_site": {"film's_bonds_changed": {"broken": {"Si–C": 1}}, "neighbours_Å": "C 2.16, Si 2.55", "guest's_Bader_charge_e": 0.34, "cell's_moment_μB": 1.0, "guest's_Hirshfeld_moment_μB": 0.71, "highest_filled_level": {"over_the_film's_valence_edge_eV": 0.21, "share_on_the_guest": 0.54}, "lowest_empty_level": {"over_the_film's_valence_edge_eV": 1.76, "share_on_the_guest": 0.54}, "film's_strain_energy_eV": 3.45, "atoms_within_3.6_Å_of_the_guest_xyz": "C 0.82 0.51 1.93; Si -2.14 1.36 -0.23; H 1.76 -1.86 0.22; H 1.82 0.90 1.73; H 0.92 -0.43 2.48; H -0.57 1.04 -2.58; H -0.28 -2.64 1.11; H 0.04 -2.32 -1.89; H -2.51 0.78 -1.53; Si -0.25 1.70 2.87; H 1.88 1.63 -2.29; H -2.44 -2.46 0.03; C 2.52 -2.32 0.86; N -0.54 2.00 -2.90; N -1.83 3.02 -0.63"}, "highest_top": {"distance_from_the_lowest_site_Å": 2.1, "film's_bonds_changed_since_then": {"broken": {"Si–H": 1}}, "neighbours_Å": "H 1.70, Si 2.60", "guest's_Bader_charge_e": 0.33, "cell's_moment_μB": 1.0, "guest's_Hirshfeld_moment_μB": 0.4, "lowest_empty_level": {"over_the_film's_valence_edge_eV": 2.29, "share_on_the_guest": 0.39}, "film's_strain_energy_eV": 6.48, "atoms_within_3.6_Å_of_the_guest_xyz": "H 1.22 0.91 0.76; Si -0.82 2.09 -1.31; H -0.01 0.13 2.63; C -1.10 0.04 2.56; H 0.03 -2.50 1.37; H -2.55 0.55 -1.22; H -0.65 -0.48 -2.79; H -1.38 -1.00 2.57; N -2.35 1.40 -1.73; H -1.60 -2.71 -0.78; H 3.17 -0.69 0.05; H 2.73 -0.41 1.72; H -3.24 -0.33 0.35; H 1.11 2.90 -1.05; N -0.85 3.19 0.15; H -0.10 -3.21 -1.57; C 0.82 -2.85 2.02; C 3.26 -1.11 1.06"}, "hops": [{"top_eV": 2.61, "neighbours_at_the_top_Å": "H 1.72, C 2.24, Si 2.99", "next_site_eV": 2.29, "neighbours_there_Å": "H 1.70, C 2.33, Si 2.71", "guest_moves_Å": 1.9, "film's_largest_move_Å": 2.2, "lesser_sites_passed": 1}, {"top_eV": 2.64, "neighbours_at_the_top_Å": "H 1.70, Si 2.60", "next_site_eV": 0.18, "neighbours_there_Å": "H 1.70, Si 2.59", "guest_moves_Å": 1.5, "film's_largest_move_Å": 1.9}, {"top_eV": 1.73, "neighbours_at_the_top_Å": "none (the nearest is H at 2.60)", "next_site_eV": 1.49, "neighbours_there_Å": "N 2.32", "guest_moves_Å": 3.0, "film's_largest_move_Å": 2.0, "lesser_sites_passed": 1}, {"top_eV": 1.55, "neighbours_at_the_top_Å": "none (the nearest is H at 2.61)", "next_site_eV": 1.17, "neighbours_there_Å": "N 2.32", "guest_moves_Å": 3.1, "film's_largest_move_Å": 1.9, "lesser_sites_passed": 3}, {"top_eV": 2.26, "neighbours_at_the_top_Å": "H 1.77", "next_site_eV": 0.41, "neighbours_there_Å": "H 1.72, C 2.17", "guest_moves_Å": 2.3, "film's_largest_move_Å": 2.1}, {"top_eV": 1.67, "neighbours_at_the_top_Å": "H 1.72, C 2.19, H 2.25", "next_site_eV": 0.98, "neighbours_there_Å": "H 1.71, C 2.19", "guest_moves_Å": 3.9, "film's_largest_move_Å": 5.0}], "film's_bonds_changed_at_the_end": {"broken": {"C–H": 1}, "made": {"Si–C": 1}}, "lasting_change_in_the_film_eV": 0.0}}, "cell 4": {"search": "6 paths that a learned potential proposed, 303 pulls and 14 bands met 139 sites and 43 converged saddles, in 17,750 force calls, of which the last 4,313 gained little or nothing.", "barrier_eV": {"r²SCAN": 2.99, "r²SCAN+rVV10": 2.94, "PBEsol": 2.79, "HSE06": 3.17, "DD-PBE0": 3.28}, "r²SCAN": {"lowest_site": {"film's_bonds_changed": {"broken": {"Si–C": 1}}, "neighbours_Å": "C 2.22, Si 2.53", "guest's_Bader_charge_e": 0.32, "cell's_moment_μB": 1.0, "guest's_Hirshfeld_moment_μB": 0.63, "highest_filled_level": {"over_the_film's_valence_edge_eV": 0.95, "share_on_the_guest": 0.44}, "lowest_empty_level": {"over_the_film's_valence_edge_eV": 2.29, "share_on_the_guest": 0.46}, "film's_strain_energy_eV": 1.32, "atoms_within_3.6_Å_of_the_guest_xyz": "C 1.80 1.05 -0.76; Si -0.82 2.11 1.12; H -2.23 1.14 -0.62; H 1.31 -0.91 2.25; H 1.04 -2.66 -0.34; H -0.43 0.65 -2.86; Si 2.93 0.14 0.45; C -2.50 1.57 0.36; H 0.36 -2.36 -1.93; C 2.34 -0.54 2.21; C 1.21 -2.82 -1.41; Si 1.65 2.93 -0.56; Si 2.00 0.83 -2.65; H -2.98 -1.63 -1.04; H -0.97 2.23 2.59"}, "highest_top": {"distance_from_the_lowest_site_Å": 2.4, "film's_bonds_changed_since_then": {"made": {"Si–C": 1}}, "neighbours_Å": "H 1.78", "guest's_Bader_charge_e": 0.23, "cell's_moment_μB": 1.0, "guest's_Hirshfeld_moment_μB": 0.73, "highest_filled_level": {"over_the_film's_valence_edge_eV": 0.87, "share_on_the_guest": 0.39}, "lowest_empty_level": {"over_the_film's_valence_edge_eV": 2.23, "share_on_the_guest": 0.5}, "film's_strain_energy_eV": 1.89, "atoms_within_3.6_Å_of_the_guest_xyz": "H 1.23 0.53 1.18; C 2.33 0.78 0.24; H 0.08 2.70 -0.10; H 0.97 -1.29 -2.32; H 0.23 -3.16 0.05; H -1.62 -0.32 2.84; H 2.81 -1.63 -0.69; Si -0.24 3.08 -1.51; N -3.46 -0.18 -0.52; H -2.11 -1.87 2.15; Si 2.83 1.50 -1.53; Si 3.48 -0.73 0.27"}, "hops": [{"top_eV": 2.04, "neighbours_at_the_top_Å": "H 1.81, Si 2.61", "next_site_eV": 0.68, "neighbours_there_Å": "H 1.72, C 2.20, Si 2.71", "guest_moves_Å": 1.8, "film's_largest_move_Å": 2.1, "lesser_sites_passed": 1}, {"top_eV": 2.99, "neighbours_at_the_top_Å": "H 1.78", "next_site_eV": 1.88, "neighbours_there_Å": "N 2.26", "guest_moves_Å": 1.8, "film's_largest_move_Å": 2.1, "lesser_sites_passed": 2}, {"top_eV": 2.35, "neighbours_at_the_top_Å": "H 1.98, Si 2.93", "next_site_eV": 0.98, "neighbours_there_Å": "H 1.72, Si 2.57", "guest_moves_Å": 3.1, "film's_largest_move_Å": 2.1, "lesser_sites_passed": 1}, {"top_eV": 2.48, "neighbours_at_the_top_Å": "none (the nearest is H at 2.75)", "next_site_eV": 2.17, "neighbours_there_Å": "N 2.27", "guest_moves_Å": 5.1, "film's_largest_move_Å": 2.1, "lesser_sites_passed": 1}, {"top_eV": 2.68, "top_is": "the highest point of a pull or a band, as no saddle converged", "neighbours_at_the_top_Å": "none (the nearest is H at 2.31)", "next_site_eV": 1.26, "neighbours_there_Å": "H 1.71, Si 2.56", "guest_moves_Å": 2.2, "film's_largest_move_Å": 2.2}, {"top_eV": 1.79, "neighbours_at_the_top_Å": "H 1.68, Si 2.55", "next_site_eV": 1.29, "neighbours_there_Å": "H 1.72, Si 2.55", "guest_moves_Å": 0.1, "film's_largest_move_Å": 3.1, "lesser_sites_passed": 1}], "film's_bonds_changed_at_the_end": {"broken": {"Si–H": 1}, "made": {"Si–C": 1}}, "lasting_change_in_the_film_eV": 0.07}}}, "doubts": ["Some of these results are doubtful; see the notes after them."], "notes_on_the_results": {"doubts": ["At the highest top in cell 3, in r²SCAN, r²SCAN+rVV10, HSE06 and DD-PBE0, much of the spin lies in the film, away from the guest."]}, "run_times": ["further relaxations at one charge, in r²SCAN at the searches' cutoff, in our DFT code, 4 runs (141 atoms): 129 to 165 s each on one H200.", "a stretch of the search for hops, in r²SCAN at the searches' cutoff, in our DFT code, 6 runs (141 atoms): 653 to 1,704 s each on one H200.", "searches for saddles and their ends with a learned potential, and not DFT, 6 runs (141 atoms): 278 to 541 s each on one shared H100.", "saddles from proposed paths, in r²SCAN at the searches' cutoff, in our DFT code, 3 runs (141 atoms): 282 to 468 s each on one H200.", "single points in r²SCAN, with the search for lower states, in our DFT code, 13 runs (140 to 141 atoms): 173 to 996 s each on 8 vCPUs (AMD EPYC, Intel Xeon).", "single points in r²SCAN, then r²SCAN+rVV10, then PBEsol, with the search for lower states, in our DFT code, 11 runs (141 atoms): 119 to 479 s each on 8 vCPUs (AMD EPYC, Intel Xeon).", "single points in HSE06, then DD-PBE0, with the search for lower states, in our DFT code, 3 runs (141 atoms): 570 to 1,498 s each on 16 vCPUs (Intel Xeon).", "relaxations of the film with the guest taken out, in r²SCAN at the searches' cutoff, in our DFT code, 4 runs (140 atoms): 164 to 372 s each on 4 vCPUs (AMD EPYC, Intel Xeon).", "bands that could complete a lower chain, in r²SCAN at the searches' cutoff, in our DFT code (141 atoms): 106 s on one H100.", "single points in HSE06, then DD-PBE0, with the search for lower states, in our DFT code, 6 runs (141 atoms): 20 to 36 s each on one H200.", "a stretch of the search for hops, in r²SCAN at the searches' cutoff, in our DFT code, 5 runs (141 atoms): 7,626 to 9,151 s each on 16 vCPUs (AMD EPYC, Intel Xeon).", "a stretch of the search for hops, in r²SCAN at the searches' cutoff, in our DFT code (141 atoms): 1,069 s on one H100.", "single points in HSE06, then DD-PBE0, with the search for lower states, in our DFT code, 2 runs (141 atoms): 23 to 28 s each on one H100."]}